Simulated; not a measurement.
{"formula": "Zr2RuPd", "space_group": "P4/mmm", "property": "plasma frequency and Fermi velocity", "method": {"name": "r²SCAN", "program": "The DFT code and BoltzTraP2 26.3.1", "known_error": "In our tests on 28 metals, its plasma frequencies missed the measured ones by 13% in the median and were mostly too high, most of all in the magnets Fe and FeSn, at 1.7 and 2.6 times the measured."}, "notes": ["BoltzTraP2 interpolated the bands from 660 irreducible k-points. The sums over the Fermi surface are at 300 K, without spin–orbit coupling. The plasma frequency is Drude's, unscreened. All electrons are taken to have one mean free path λ, which isn't calculated. Correlations that make electrons heavier are left out."], "structure": {"cell": {"a": 3.249, "c": 6.801}, "sites": [["Zr", "2g", 0, 0, 0.2409], ["Ru", "1c", 0.5, 0.5, 0], ["Pd", "1d", 0.5, 0.5, 0.5]], "relaxed_in": "r²SCAN", "starting_structure": "a calculated one from the Alexandria database"}, "values": {"plasma_frequency_eV": 5.22, "rms_fermi_velocity_1e5_m_per_s": 4.87, "resistivity_times_mean_free_path_1e-16_ohm_m2": 9.25, "lowest_plasma_frequency_eV": 4.92, "highest_plasma_frequency_eV": 5.78, "resistivity_times_mean_free_path_along_best_axis_1e-16_ohm_m2": 7.79, "resistivity_times_mean_free_path_along_worst_axis_1e-16_ohm_m2": 10.2}, "ground_state": {"method": "r²SCAN", "program": "dft", "energy_above_hull_meV_per_atom": 62, "magnetic_order": "none"}, "notes_on_the_results": {"notes": ["The plasma frequency is 4.92 eV in the ab plane and 5.78 along c, with a root mean square of 5.22. On their own k-mesh, these sums have 0.79 states per eV and atom at the Fermi level.", "The resistivity times λ is 10.2 × 10⁻¹⁶ Ω m² in the ab plane and 7.79 along c, with a harmonic mean of 9.25."]}, "run_times": {"this_property": ["r²SCAN single point with band energies, 5 runs (4 atoms, 576 k-points): from 8 s (bands at 108 k-points) to 14 s (bands at 660 k-points) on 4 vCPUs (AMD EPYC), summing to 56 s.", "BoltzTraP2, band interpolation and Boltzmann transport, 3 runs (4 atoms, 4 bands): from 7 s (108 irreducible k-points) to 9 s (660 irreducible k-points) on 4 vCPUs (Intel Xeon), summing to 24 s.", "Together these used 5.3 vCPU-minutes."]}}